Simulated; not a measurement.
{"formula": "Ba3Sr3Ag2Au", "space_group": "P-62m", "property": "plasma frequency and Fermi velocity", "method": {"name": "r²SCAN", "program": "The DFT code and BoltzTraP2 26.3.1", "known_error": "In our tests on 28 metals, its plasma frequencies missed the measured ones by 13% in the median and were mostly too high, most of all in the magnets Fe and FeSn, at 1.7 and 2.6 times the measured."}, "notes": ["BoltzTraP2 interpolated the bands from 378 irreducible k-points. The sums over the Fermi surface are at 300 K, without spin–orbit coupling. The plasma frequency is Drude's, unscreened. All electrons are taken to have one mean free path λ, which isn't calculated. Correlations that make electrons heavier are left out.", "These are the figures of the magnetic order that is given, and can change much with that order."], "caution": "The crystal's structure or ground state is in some doubt; see the notes after the results.", "values": {"plasma_frequency_eV": 2.09, "rms_fermi_velocity_1e5_m_per_s": 2.8, "resistivity_times_mean_free_path_1e-16_ohm_m2": 33.7, "lowest_plasma_frequency_eV": 1.86, "highest_plasma_frequency_eV": 2.49, "resistivity_times_mean_free_path_along_best_axis_1e-16_ohm_m2": 25.3, "resistivity_times_mean_free_path_along_worst_axis_1e-16_ohm_m2": 40.4, "spin_polarisation_of_current_percent": -18}, "structure": {"cell": {"a": 9.013, "c": 5.017}, "sites": [["Ba", "3f", 0.4004, 0, 0], ["Sr", "3g", 0.7485, 0, 0.5], ["Ag", "2d", "1/3", "2/3", 0.5], ["Au", "1a", 0, 0, 0]], "relaxed_in": "r²SCAN", "starting_structure": "a calculated one from the Alexandria database"}, "ground_state": {"method": "r²SCAN", "program": "dft", "energy_above_hull_meV_per_atom": 60, "magnetic_order": "ferromagnetic", "kind_of_order_is_decided_in_this_method": false}, "notes_on_the_results": {"notes": ["The plasma frequency is 1.86 eV in the ab plane and 2.49 along c, with a root mean square of 2.09.", "The resistivity times λ is 40.4 × 10⁻¹⁶ Ω m² in the ab plane and 25.3 along c, with a harmonic mean of 33.7.", "The mean plasma frequency is 1.34 eV for the majority spin and 1.60 eV for the minority spin, which add in squares. In these sums the two spins have 0.34 and 0.50 states per eV and atom, with root-mean-square velocities of 2.83 and 2.77 × 10⁵ m/s. With one relaxation time, the current's spin polarisation is 18%, in favour of the minority spin.", "The remaining notes are on the crystal's structure and ground state.", "The magnetic order is undecided, since the lowest states are too close to rank with confidence. DFT often gives a metal weak moments that the real one lacks, so this one's may not be real."]}, "run_times": {"this_property": ["r²SCAN single point with band energies, 7 runs (9 atoms, 360 k-points, spin-polarised): from 33 s (bands at 25 k-points) to 84 s (bands at 320 k-points) on 16 vCPUs (AMD EPYC), summing to 7.1 min.", "BoltzTraP2, band interpolation and Boltzmann transport, 4 runs (9 atoms): from 3 s (12 bands, 25 irreducible k-points) to 6 s (15 bands, 378 irreducible k-points) on 4 vCPUs (AMD EPYC), summing to 18 s.", "Together these used 1.9 vCPU-hours."]}}